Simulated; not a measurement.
{"formula": "C6H4Cl2MnN2", "space_group": "P2_1/c", "property": "electric field gradients and quadrupole couplings", "method": {"name": "r²SCAN+rVV10", "program": "dft", "known_error": "In our tests on 74 crystals, none a known magnet or with a U, 83 quadrupole couplings lay typically 10% from the measured ones, but small ones can be far off, and in four salts with nearly degenerate d orbitals Fe's Mössbauer splittings were mostly 1.6 to 3 times too large."}, "notes": ["The gradients are for atoms at rest. Vzz is the tensor's principal value of largest size. A coupling is the size of eQVzz/h, for the isotope's tabulated quadrupole moment Q (Stone, IAEA, INDC(NDS)-0833, 2021). A site's number counts its element's sites in the structure's order.", "The gradients are those of the magnetic state, whose order, uneven filling of the orbitals or slight distortion can give a site a gradient or an asymmetry that the structure's symmetry forbids. Where it makes a site's atoms differ, the largest is given. An NQR line leaves out the hyperfine field of that order, which would split it.", "Our tests had no ²H, and no ¹⁴N in a molecule. Where water or a CH₃, NH₃ or NH₄ group turns, a measured coupling is an average, and can be far smaller.", "The remaining notes are on the crystal's structure and ground state.", "Without a U, the gap in r²SCAN+rVV10 of a compound with moments on an open d shell can be several times too narrow.", "r²SCAN+rVV10 can choose the wrong magnetic order, or give one to a crystal that really has none."], "caution": "Some of these results are doubtful; see the notes after them.", "values": {"sites": {"Mn": {"Vzz_1e21_V_per_m2": -1.63, "asymmetry": 0.58, "isotope": "55Mn", "quadrupole_coupling_size_MHz": 13.0, "highest_NQR_line_MHz": 3.69}, "C1": {"Vzz_1e21_V_per_m2": 3.03, "asymmetry": 0.7}, "C2": {"Vzz_1e21_V_per_m2": -3.36, "asymmetry": 0.02}, "C3": {"Vzz_1e21_V_per_m2": -2.0, "asymmetry": 0.26}, "C4": {"Vzz_1e21_V_per_m2": 3.6, "asymmetry": 0.8}, "C5": {"Vzz_1e21_V_per_m2": 4.15, "asymmetry": 0.27}, "C6": {"Vzz_1e21_V_per_m2": 3.46, "asymmetry": 0.15}, "N1": {"Vzz_1e21_V_per_m2": -8.54, "asymmetry": 0.1, "isotope": "14N", "quadrupole_coupling_size_MHz": 4.22, "highest_NQR_line_MHz": 3.26}, "N2": {"Vzz_1e21_V_per_m2": -7.27, "asymmetry": 0.19, "isotope": "14N", "quadrupole_coupling_size_MHz": 3.59, "highest_NQR_line_MHz": 2.86}, "H1": {"Vzz_1e21_V_per_m2": 2.75, "asymmetry": 0.09, "isotope": "2H", "quadrupole_coupling_size_MHz": 0.19, "highest_NQR_line_MHz": 0.147}, "H2": {"Vzz_1e21_V_per_m2": 2.8, "asymmetry": 0.07, "isotope": "2H", "quadrupole_coupling_size_MHz": 0.193, "highest_NQR_line_MHz": 0.148}, "H3": {"Vzz_1e21_V_per_m2": 2.77, "asymmetry": 0.04, "isotope": "2H", "quadrupole_coupling_size_MHz": 0.192, "highest_NQR_line_MHz": 0.146}, "H4": {"Vzz_1e21_V_per_m2": 2.84, "asymmetry": 0.05, "isotope": "2H", "quadrupole_coupling_size_MHz": 0.197, "highest_NQR_line_MHz": 0.15}, "Cl1": {"Vzz_1e21_V_per_m2": -5.82, "asymmetry": 0.39, "Vzz_axis": "at 89° to its shortest bond (to Mn)", "isotope": "35Cl", "quadrupole_coupling_size_MHz": 11.5, "highest_NQR_line_MHz": 5.89}, "Cl2": {"Vzz_1e21_V_per_m2": 1.5, "asymmetry": 0.78, "Vzz_axis": "at 39° to its shortest bond (to Mn)", "isotope": "35Cl", "quadrupole_coupling_size_MHz": 2.97, "highest_NQR_line_MHz": 1.63}}}, "structure": {"cell": {"a": 3.621, "b": 14.496, "c": 16.369, "beta": 92.72}, "sites": [["Mn", "4e", 0.2423, 0.1132, 0.4773], ["C", "4e", 0.217, 0.2077, 0.8749], ["C", "4e", 0.2399, 0.0513, 0.8207], ["C", "4e", 0.2544, 0.1484, 0.8086], ["C", "4e", 0.2715, 0.1652, 0.2917], ["C", "4e", 0.3072, 0.1858, 0.7312], ["C", "4e", 0.3136, 0.2194, 0.223], ["N", "4e", 0.2272, 0.5276, 0.3306], ["N", "4e", 0.2278, 0.2008, 0.3663], ["H", "4e", 0.1796, 0.1813, 0.9359], ["H", "4e", 0.2745, 0.0907, 0.2874], ["H", "4e", 0.3407, 0.1409, 0.6792], ["H", "4e", 0.352, 0.187, 0.1645], ["Cl", "4e", 0.2434, 0.7029, 0.9586], ["Cl", "4e", 0.266, 0.5103, 0.0901]], "relaxed_in": "r²SCAN+rVV10", "starting_structure": "a measured one from the Crystallography Open Database"}, "ground_state": {"method": "r²SCAN+rVV10", "program": "dft", "energy_above_hull_meV_per_atom": 253, "magnetic_order": "antiferromagnetic"}, "notes_on_the_results": {"notes": ["By Löwdin's projections, Cl1's p orbital along the axis of Vzz holds 1.94 electrons, and the two across it 1.86 each on average; Cl2's p orbital along the axis of Vzz holds 1.86 electrons, and the two across it 1.89 each on average. These counts move charge from anions to cations, so they compare only between sites with like neighbours, and to about 0.03 electron. In our tests an imbalance of under 0.2 electron followed the gradient poorly.", "Where the asymmetry is near 1, Vzz's sign and axis say little.", "The remaining notes are on the crystal's structure and ground state.", "The crystal's relaxation began in space group Pnma with 60 atoms in the primitive cell, and didn't keep that symmetry."]}, "run_times": {"this_property": ["r²SCAN+rVV10 single point with electric field gradients (120 atoms, 24 k-points, spin-polarised): 3.0 min on 16 vCPUs (AMD EPYC).", "r²SCAN+rVV10 single point (120 atoms, 24 k-points, spin-polarised): 4.1 min on 16 vCPUs (AMD EPYC).", "Together these used 1.9 vCPU-hours."]}}